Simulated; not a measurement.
{"title": "Selective deposition: the packing of a layer of EtSH [ethanethiol] on amorphous Al₂O₃ with 7.2 OH per nm²", "series": [{"series": "Selective deposition: a layer of EtSH [ethanethiol] on each surface", "what_changes": "the surface"}, {"series": "Selective deposition: a layer of each inhibitor on amorphous Al₂O₃ with 7.2 OH per nm²", "what_changes": "the inhibitor"}], "layer": "a layer of C₂H₅S from EtSH, held by S–Al bonds, in place of some of the face's OH", "equation": "EtSH + OH* → C₂H₅S* + H₂O", "notation": "A star marks what is bound to the surface.", "method": {"slab": "The slab was cut from a glass that the learned potential PET-MAD-S 1.6 quenched from the melt, and that r²SCAN+rVV10 relaxed to zero stress. Its lower part is held, and carries three split water molecules. That potential placed the water, and annealed the slab, and r²SCAN+rVV10 then chose among several forms. For this record DFT relaxed all but the 52 held atoms of the slab's 111 (Al₃₆H₁₄O₆₁), in a periodic cell of 10.36 by 10.70 Å at 90° (1.11 nm²) that is 30 Å high.", "dft": "Plane-wave PAW DFT, with a cutoff of 540 eV (around which the plane waves fade out), the Γ point alone, Gaussian smearing of 0.01 eV and a dipole correction. Each gas is one molecule in a box, at the same cutoff. Structures were converged on r²SCAN+rVV10's own forces, nearly always to 0.04 eV/Å, and to 0.1 unless a doubt says otherwise, by our optimiser, in which a learned potential only chooses the next point. Each energy is then a single point with a search for lower electronic states, magnetic ones included. The values in HSE06-D3(BJ), optB88-vdW, rev-vdW-DF2 and ωB97M-V are such single points on r²SCAN+rVV10's structures, and not those methods' own minima or saddles.", "form": "Its form is the product of a first reaction on the clean face: condensation of its S–H with the face's O–H group. Our rule on r²SCAN+rVV10's rates picked it as the likeliest to last, of the forms that were calculated.", "search": "Molecules were added one at a time, from 477 starts in all, which the potential PET-MAD (PET-MAD-S 1.6, learned from r²SCAN without spin), with D3(BJ) added, relaxed and ranked. In that search each took the lowest site that was left, and the earlier ones kept theirs, though DFT may have preferred other sites at each coverage. The best were also annealed from 450 K with a second learned potential. At each listed coverage DFT took a few steps from the best few of each search, and relaxed the lowest. A lower packing may exist."}, "known_errors": ["This method's transition states missed our check against measurements: r²SCAN+rVV10 put 18 of 19, mostly of small molecules on silicon and metals, lower against the gas than experiments do, and was off by 0.38 eV on average (76% of their mean size, or 3.7 decades in a rate at 250 °C), and rev-vdW-DF2 by 0.30 eV (59%). A second check judged r²SCAN+rVV10's mean errors by pass marks that we fixed beforehand. Its measurements are mostly of small molecules, and its desorptions mostly of weakly bound ones, near 200 K. The 55 free-energy barriers to desorption from metals were 22% off, mostly too high, which passes, but is no better than guessing one value for all (rev-vdW-DF2 was 30% off, mostly too low, and misses). Without Au and Ag r²SCAN+rVV10's error is 32%, which would miss. The 31 on bare oxides and graphite were 18% off, which passes (rev-vdW-DF2 was 29% off, and misses). The 20 prefactors of desorption were 1.5 decades off, mostly too high, which only just passes, but is no better than guessing one value for all. The 16 free-energy barriers to a first reaction on metals were 26% off, mostly too low, which misses (rev-vdW-DF2 was 26% off, mostly too low, and misses). The 14 free-energy barriers to a layer's decomposition on metals were 51% off, mostly too high, which misses, and is no better than guessing one value for all (rev-vdW-DF2 was 50% off, and misses). The worst was four times too high, in a perfect layer that left its fragments no free site, and 3 more layers gave no value. The 10 chances that a precursor reacts at a collision were 4.2 decades off, too high in 8, which misses, and is no better than guessing one value for all (rev-vdW-DF2 was 4.0 decades off, too high in 8, and misses). About half of those references are our estimates from the dose that saturates a face, whereas the calculation is for its best site. The 12 chances that H₂ or CH₄ reacts at a collision with a metal were 1.6 decades off, too high in 12, which passes (rev-vdW-DF2 was 1.0 decades off, too high in 10, and passes). The 43 full layers' densities were 27% off, which misses. On metals the outcome was right for 42 of 43 molecules that react on heating, and 18 of 27 that leave whole, which misses. Another 5 of its slowest cases hadn't ended. No rate was checked for a precursor of Mo, Ru or Hf, on a native oxide, or for any precursor on a layer.", "Of 30 random early layers that were searched again, twice as hard and from another seed, 28 (nine on conductors) were compared in r²SCAN+rVV10, as the other two had since been given another form. The full layer's count changed in 10 (36%), by one molecule in seven and by two in three, so its density is rough. At the same coverage the mean energy of adding moved by 0.05 eV on average (4% of its mean size), either way. The first molecule's moved by over 0.1 eV in five, and by 0.69 eV (32%) at most.", "This is one patch of 1.1 nm² of one glass, whose sites differ from each other and from other patches'.", "Every molecule takes one form, that of the first on the clean face, and counts only if it lies about as close to the face as that. Later reactions, such as further bonds to the face or cross-links, are left out, as are the barriers to adding each molecule. The cell holds a whole number of molecules, so the density comes in steps of 0.90 per nm². A real layer has disorder and gaps that so small a cell can't show.", "Energies are electronic ones, extrapolated to no smearing, with no zero-point, thermal or entropy terms and no spin–orbit coupling. They hold for this slab and coverage, and the slab's size wasn't varied for this case.", "These are calculated steps on ideal slabs, and no forecast of whether or where a film grows, even where the methods agree. A rule that we built on such steps called 22 of 50 published cases of selective deposition rightly (44%), where always saying “no selectivity” gets 25.", "The Al₂O₃ slab isn't in its lowest form. The values here count from the slab as it was prepared, unless they say otherwise."], "coverages": {"about": "An energy of adding is the equation's, for each molecule that was added since the row before, and is negative where that is favourable. Heights are those of each molecule's top atom above the clean face's four highest heavy atoms. The hidden share and the widest opening (a circle's diameter) are of the molecules' van der Waals spheres, seen from straight above. The spacing is the mean distance to the nearest molecule's foot. Charges are Bader's, for each molecule's largest fragment. All but the energies are r²SCAN+rVV10's.", "in_order": [{"molecules": 0, "per_nm2": 0.0, "protons_on_the_face": {"O–H": 8}, "dipole_e_Å": -0.24, "levels_from_the_vacuum_eV": {"highest_filled": -6.73, "lowest_empty": -2.13}}, {"molecules": 1, "per_nm2": 0.9, "energy_of_adding_eV": {"r²SCAN+rVV10": 0.21, "rev-vdW-DF2": 0.22, "optB88-vdW": 0.15, "HSE06-D3(BJ)": 0.04, "ωB97M-V": 0.17}, "bonds_to_the_face": {"S–Al": {"for_each_molecule": 1.0, "mean_Å": 2.21}}, "heights_Å": [2.2], "spacing_Å": 10.4, "hidden_share": 0.22, "widest_opening_Å": 8.1, "charge_e": -0.8, "protons_on_the_face": {"O–H": 7}, "dipole_e_Å": -0.32, "levels_from_the_vacuum_eV": {"highest_filled": -5.32, "lowest_empty": -2.24}}, {"molecules": 2, "per_nm2": 1.8, "bonds_to_the_face": {"S–Al": {"for_each_molecule": 1.0, "mean_Å": 2.29}}, "heights_Å": [2.3, 2.9], "spacing_Å": 5.6, "hidden_share": 0.42, "widest_opening_Å": 5.3, "charge_e": -0.77, "protons_on_the_face": {"O–H": 6}, "dipole_e_Å": -0.56, "levels_from_the_vacuum_eV": {"highest_filled": -5.55, "lowest_empty": -2.62}}, {"molecules": 3, "per_nm2": 2.7, "bonds_to_the_face": {"S–Al": {"for_each_molecule": 1.0, "mean_Å": 2.29}}, "heights_Å": [2.2, 2.8, 3.3], "spacing_Å": 5.0, "hidden_share": 0.6, "widest_opening_Å": 5.1, "charge_e": -0.75, "protons_on_the_face": {"O–H": 5}, "dipole_e_Å": -0.46, "levels_from_the_vacuum_eV": {"highest_filled": -5.62, "lowest_empty": -2.47}}, {"molecules": 4, "per_nm2": 3.6, "bonds_to_the_face": {"S–Al": {"for_each_molecule": 1.2, "mean_Å": 2.34}}, "heights_Å": [1.8, 2.2, 2.6, 3.1], "spacing_Å": 4.6, "hidden_share": 0.77, "widest_opening_Å": 2.2, "charge_e": -0.77, "protons_on_the_face": {"O–H": 4}, "dipole_e_Å": -0.63, "levels_from_the_vacuum_eV": {"highest_filled": -5.54, "lowest_empty": -2.7}}, {"molecules": 5, "per_nm2": 4.5, "is": "the full layer", "bonds_to_the_face": {"S–Al": {"for_each_molecule": 1.4, "mean_Å": 2.33}}, "heights_Å": [1.6, 2.4, 3.2, 3.4, 3.6], "spacing_Å": 3.7, "hidden_share": 0.88, "widest_opening_Å": 1.6, "charge_e": -0.77, "protons_on_the_face": {"O–H": 3}, "dipole_e_Å": -0.42, "levels_from_the_vacuum_eV": {"highest_filled": -5.41, "lowest_empty": -2.35}}, {"molecules": 6, "per_nm2": 5.4, "is": "one more than the full layer", "bonds_to_the_face": {"S–Al": {"for_each_molecule": 1.5, "mean_Å": 2.33}}, "heights_Å": [1.8, 2.5, 3.3, 3.4, 3.4, 3.9], "spacing_Å": 3.3, "hidden_share": 0.93, "widest_opening_Å": 1.1, "charge_e": -0.78, "protons_on_the_face": {"O–H": 2}, "dipole_e_Å": -0.39, "levels_from_the_vacuum_eV": {"highest_filled": -5.41, "lowest_empty": -2.3}}]}, "full_layer": {"criterion": "By our own criterion the layer is full once further molecules would each gain over 0.5 eV less than the first, on average. That is the least limit that we use.", "molecules": 5, "per_nm2": 4.5, "count_by_each_method_among_the_listed_coverages": {"r²SCAN+rVV10": 5, "rev-vdW-DF2": 5, "optB88-vdW": 5, "HSE06-D3(BJ)": 6, "ωB97M-V": 5}}, "values": [{"quantity": "the energy of adding the first molecule", "eV": {"r²SCAN+rVV10": 0.21, "rev-vdW-DF2": 0.22, "optB88-vdW": 0.15, "HSE06-D3(BJ)": 0.04, "ωB97M-V": 0.17}, "agreement": "The slab's 5 methods with dispersion agree on the sign, and span 0.18 eV, or 86% of r²SCAN+rVV10's value."}, {"quantity": "the mean energy of adding a molecule, up to the full layer", "eV": {"r²SCAN+rVV10": 0.22, "rev-vdW-DF2": 0.16, "optB88-vdW": 0.1, "HSE06-D3(BJ)": 0.0, "ωB97M-V": 0.16}, "agreement": "The slab's 5 methods with dispersion span 0.22 eV, or 100% of r²SCAN+rVV10's value."}], "structure": {"about": "The full layer as r²SCAN+rVV10 relaxed it, in Å, without the hydrogens on carbon. The vacuum lies along +z.", "cell_in_the_plane": [[10.36, 0.0], [-0.07, 10.7]], "molecules": ["C 9.45 1.56 19.73; C 10.60 1.40 18.75; S 10.81 2.85 17.64", "C 3.69 11.90 17.59; C 2.90 11.09 16.58; S 4.04 9.95 15.70", "C 6.63 8.33 19.37; C 6.76 9.31 18.22; S 8.45 9.22 17.49", "C 4.23 4.54 19.17; C 4.95 4.86 17.87; S 6.76 4.53 18.05", "C 2.07 7.71 18.34; C 1.19 7.07 17.29; S 0.90 8.22 15.87"], "atoms_of_the_face_that_they_are_bonded_to": "Al 2.91 8.22 14.77; Al 9.41 2.45 15.97; Al 5.61 0.45 14.00; Al 8.14 10.68 15.83; Al 9.68 6.90 14.46; Al 7.51 5.09 16.02"}, "notes_on_the_results": {"doubts": ["At 200 °C, with the inhibitor at 100 Pa and what it gives off at 0.1 Pa, this layer's free energy is about 0.6 eV a cell above that of the clean face, by r²SCAN+rVV10 and a lone molecule's thermal terms. So it would fill only with more of the inhibitor, or less of that gas."]}, "run_times": ["search for a layer's packing with the learned potential PET-MAD and D3(BJ), 7 runs (119 to 167 atoms): 505 to 778 s each on 32 vCPUs (AMD EPYC, Intel Xeon).", "r²SCAN+rVV10 relaxation, with the learned potential PET-MAD choosing the steps, 3 runs (111 to 135 atoms): 24 to 56 s each on 16 vCPUs (AMD EPYC).", "r²SCAN+rVV10 single point, with a search for lower electronic states, 9 runs (111 to 147 atoms): 44 to 87 s each on 16 vCPUs (AMD EPYC, Intel Xeon).", "anneals by molecular dynamics, and relaxations with a learned potential, and not DFT, 6 runs (117 to 147 atoms): 122 to 153 s each on one shared H100.", "r²SCAN+rVV10 start of a relaxation, with the learned potential PET-MAD choosing the steps, 30 runs (117 to 147 atoms): 31 to 145 s each on 16 vCPUs (AMD EPYC, Intel Xeon).", "r²SCAN+rVV10 relaxation of a molecule in the DFT code, with the learned potential PET-MAD choosing the steps, 2 runs (3 to 9 atoms): 27 to 65 s each on 8 vCPUs (AMD EPYC, Intel Xeon).", "r²SCAN+rVV10 single point of a molecule in the DFT code, with a search for lower electronic states, 2 runs (3 to 9 atoms): 22 to 39 s each on 8 vCPUs (AMD EPYC).", "search for a layer's weakest molecule with the learned potential PET-MAD and D3(BJ) (151 atoms): 183 s on 16 vCPUs (AMD EPYC).", "rev-vdW-DF2 single point, with a search for lower electronic states, 8 runs (111 to 147 atoms): 30 to 57 s each on 16 vCPUs (AMD EPYC).", "optB88-vdW single point, with a search for lower electronic states, 8 runs (111 to 147 atoms): 28 to 61 s each on 16 vCPUs (AMD EPYC).", "HSE06-D3(BJ) single point, with a search for lower electronic states, 4 runs (111 to 141 atoms): 16 s each on one H200.", "ωB97M-V single point, with a search for lower electronic states, 5 runs (111 to 147 atoms): 22 to 30 s each on one H200.", "HSE06-D3(BJ) single point, with a search for lower electronic states, 4 runs (117 to 147 atoms): 15 to 17 s each on one H100.", "ωB97M-V single point, with a search for lower electronic states, 3 runs (117 to 141 atoms): 25 to 26 s each on one H100.", "rev-vdW-DF2 single point of a molecule in the DFT code, with a search for lower electronic states, 2 runs (3 to 9 atoms): 14 to 19 s each on 8 vCPUs (AMD EPYC).", "optB88-vdW single point of a molecule in the DFT code, with a search for lower electronic states, 2 runs (3 to 9 atoms): 14 to 24 s each on 8 vCPUs (AMD EPYC).", "HSE06-D3(BJ) single point of a molecule in the DFT code, with a search for lower electronic states, 2 runs (3 to 9 atoms): 16 to 29 s each on 8 vCPUs (AMD EPYC).", "ωB97M-V single point of a molecule in the DFT code, with a search for lower electronic states, 2 runs (3 to 9 atoms): 40 to 73 s each on 8 vCPUs (AMD EPYC)."]}